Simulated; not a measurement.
{"material": "amorphous Ta₆₈B₃₂", "nominal_atomic_percent": {"B": 32.0, "Ta": 68.0}, "how_its_cells_were_made": "The learned potential PET-MAD-S 1.6 cooled 6 melts of about 100 atoms (starting temperature 4500 K) at 120 K/ps, with its pressure corrected to DFT's, to 45% of their starting temperature, and then to 300 K in a few ps. VASP, in r²SCAN at one k-point, without spin, then relaxed each glass's atoms and volume at 0 K. So fast a quench leaves more disorder than a real glass has, and the composition may really crystallise or unmix.", "cell": "Number 3 of 6. One cell's values scatter about the glass's.", "atoms_in_the_cell": {"B": 32, "Ta": 68}, "structure": {"method": "A learned potential's quench, relaxed in r²SCAN by VASP.", "cubic_cell_side_angstrom": 11.295, "positions_angstrom": {"B": [[9.27, 7.29, 5.88], [1.18, 8.34, 2.84], [5.48, 2.93, 0.76], [11.08, 5.36, 2.82], [0.77, 10.87, 0.42], [8.44, 6.86, 10.78], [1.58, 10.8, 4.88], [2.59, 10.86, 0.29], [3.58, 0.44, 1.66], [7.33, 11.1, 8.36], [10.2, 11.08, 11.21], [6.2, 9.76, 2.93], [8.43, 1.51, 2.54], [10.64, 4.77, 10.94], [5.1, 4.28, 3.92], [1.71, 3.43, 9.89], [10.52, 6.11, 6.39], [3.56, 0.93, 8.62], [3.49, 1.72, 5.59], [7.17, 5.35, 7.99], [7.86, 3.26, 5.06], [9.93, 9.39, 8.29], [3.03, 2.34, 9.52], [4.46, 7.75, 9.24], [0.25, 6.99, 1.85], [5.44, 8.64, 10.47], [8.79, 2.61, 8.74], [1.79, 9.51, 8.21], [9.46, 0.41, 5.91], [7.27, 3.6, 8.09], [9.3, 0.35, 3.39], [6.2, 4.42, 9.26]], "Ta": [[1.88, 8.43, 0.67], [1.38, 5.06, 0.43], [4.14, 4.78, 1.9], [9.68, 2.29, 4.45], [9.03, 7.1, 8.33], [0.23, 9.47, 9.85], [4.2, 6.96, 0.12], [6.02, 0.86, 1.99], [8.65, 9.16, 10.32], [6.49, 6.71, 9.71], [10.76, 1.0, 1.88], [4.47, 5.74, 7.87], [9.87, 3.65, 1.67], [8.5, 9.68, 6.64], [8.23, 10.54, 1.67], [4.35, 1.16, 10.91], [3.27, 3.98, 5.27], [4.63, 9.83, 1.06], [4.8, 2.78, 7.71], [8.89, 5.35, 4.28], [4.08, 4.15, 10.34], [2.04, 8.69, 4.96], [1.18, 3.33, 2.71], [9.18, 6.3, 1.7], [10.63, 10.15, 4.27], [1.94, 1.94, 0.57], [2.83, 11.08, 6.82], [8.22, 8.38, 3.85], [6.95, 8.03, 1.09], [5.44, 0.06, 7.27], [6.33, 6.38, 3.24], [10.59, 9.17, 1.49], [7.74, 1.69, 6.84], [5.59, 9.02, 5.18], [10.94, 7.25, 4.25], [7.01, 7.02, 6.34], [10.83, 2.64, 10.29], [9.0, 4.43, 6.89], [10.82, 6.98, 10.67], [6.66, 4.93, 0.46], [5.66, 2.06, 4.93], [0.23, 5.06, 8.56], [4.12, 11.04, 4.06], [3.56, 9.85, 9.64], [7.42, 11.19, 4.44], [1.99, 6.08, 3.25], [0.22, 4.32, 5.16], [2.14, 7.16, 9.31], [6.45, 10.72, 10.46], [3.84, 8.16, 2.83], [7.03, 3.44, 2.83], [9.41, 0.3, 8.99], [1.89, 6.12, 6.39], [1.96, 2.79, 7.52], [10.64, 2.16, 7.24], [0.12, 10.8, 6.94], [6.21, 8.95, 8.24], [1.28, 1.63, 4.85], [6.63, 2.15, 9.66], [8.43, 1.74, 0.22], [3.65, 8.34, 7.16], [4.3, 6.52, 4.99], [1.43, 0.59, 9.46], [3.8, 2.31, 2.94], [6.27, 4.48, 5.87], [1.77, 10.71, 2.55], [8.66, 4.63, 9.89], [0.18, 8.08, 7.16]]}}, "density": {"method": "The volume that VASP's r²SCAN gave after the learned potential's quench.", "known_error": "Against 31 measured amorphous metals it was 3% high on average, and its root-mean-square error in a change was 9%.", "g_per_cm3": 14.6}, "resistivity": {"method": "Calculated by the Kubo–Greenwood formula, in r²SCAN without spin, by our plane-wave PAW DFT code, at 500 eV on a shifted 3×3×3 mesh. The formula's delta function is broadened to a half-width of 0.1 eV at 1/e of its height. The conductivity is averaged over the axes. The structure is VASP's relaxed one, with no thermal motion, so the temperature enters only by the Fermi function. Spin–orbit coupling, localisation beyond the cell, and a real sample's impurities, voids and surfaces are left out.", "known_error": "It narrowly missed our bar on 93 measured amorphous metals with under 40% of Mn, Fe and Co. It was about 10% low on average, and the root-mean-square error of the logarithm was 26% (32% among films), against 53% for one constant. By a split made afterwards, the 71 that are based on transition metals give 21% against 28%, with 83% of clearly different pairs in the right order, where our bar is 85%. All ten that measure over 300 µΩ cm came out at 0.4 to 0.7 of that. Only one of the 93 held nitrogen, and none was a boride or phosphide of an early transition metal.", "at_300_k_microohm_cm": 189.0, "at_other_broadenings_microohm_cm": {"0.05 eV": 186.0, "0.2 eV": 181.0, "0.4 eV": 171.0}, "notes_on_the_results": {"cautions": ["Among the checked alloys that were calculated at 100 to 200 µΩ cm, one constant did as well as this method (22%), so a small difference from another such alloy may not be real."]}}, "density_of_states": {"method": "Our sums over the same levels, in r²SCAN without spin, by our plane-wave PAW DFT code, each broadened by exp(−x²/s²) with s = 0.15 eV, and counting both spins.", "known_error": "It wasn't checked against measurements. A measured Sommerfeld coefficient is larger than the bare one, by the electrons' coupling to vibrations and spins.", "at_the_fermi_level_per_ev_and_atom": 0.5}, "run_times": ["r²SCAN ground state and Kubo–Greenwood sums in our DFT code (100 atoms): 175 s on 16 vCPUs (AMD EPYC)."]}